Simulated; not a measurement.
{"material": "amorphous SiO₂/largely crystalline HfO₂ with an oxide layer of 75% W and 25% Rb", "family": "dipole layers between amorphous silica and largely crystalline hafnia", "design": {"dopant": "W", "codopant": "Rb", "share": 25}, "added_cations_1e14_per_cm2": {"Rb": 1.81, "W": 5.44}, "method": "Learned potentials made this structure. NEP89 quenched the two films, and PET-MAD relaxed them, and then, with every mass set to 25 u, melted the middle of the stack at 5000 K, held it at 3200 K for 4.5 ps, cooled it to 1400 K in 9 ps and then to 100 K, and relaxed it. r²SCAN at 500 eV (PAW, Γ point, dipole correction) then relaxed it for up to 12 steps, towards 0.12 eV/Å. Atoms tagged 0 stayed where the potentials put them, and those tagged 2 moved as one body. The undoped stacks' and crystalline oxides' values were calculated beforehand in the DFT code, with the same PAW files. A threshold shift is the vacuum step of a blank, which is the same stack with a layer of HfO₂, less this stack's.", "check_against_measurements": "This method missed its check: for six elements, differences between mean shifts were 0.32 V off, where 0.25 was allowed and predicting no change gives 0.44. That supports a large change's direction, and not its size. The other quantities are unchecked. No measured shift was compared for Rb. No measured shift was compared for W.", "limits": "There is no silicon channel, gate metal or fixed charge, and the layer was put at the interface by hand. The potentials have no explicit long-range electrostatics. PET-MAD's energies favour large dipoles more than r²SCAN's do, so it probably exaggerates differences between layers. The slab's free faces can set its gap. The melt's height is fixed by an assumed volume for each oxide, which the added thickness mostly repeats.", "note": "This is one small glass. Its step scatters from glass to glass by 0.6 to 1.2 V, depending on the layer, so only the mean of many is a prediction. A state's shares are as the DFT code divides it among the atoms, and another division would give other shares.", "zero_of_the_shifts": "The blank only adds HfO₂ to HfO₂, which should shift nothing, yet its vacuum step lies 0.26 ± 0.05 V from that of the stack with no layer, for an unknown cause. So the zero of these shifts is unsure by about that much, and those from the blank were mostly more negative than the measured ones.", "threshold_shift_of_all_cells_V": {"mean": -0.943, "standard_error": 0.091, "cells": 125, "mean_from_the_stack_with_no_layer": -0.665}, "r2SCAN": {"vacuum_step_hafnia_less_silica_eV": 1.153, "slab_gap_eV": 2.414, "highest_filled_state_shares": {"O": 0.95, "Si": 0.0, "Hf": 0.04, "W": 0.01, "Rb": 0.0}, "lowest_empty_state_shares": {"O": 0.4, "Si": 0.02, "Hf": 0.01, "W": 0.58, "Rb": 0.0}, "threshold_shift_V": -2.169, "largest_force_left_eV_per_angstrom": 0.055, "dopants": {"Rb": {"effective_coordination_number": 6.61, "oxygen_bond_angstrom": 2.922, "share_of_its_oxygens_on_Si": 0.53, "share_of_its_oxygens_on_Hf": 0.2}, "W": {"effective_coordination_number": 4.34, "oxygen_bond_angstrom": 1.827, "share_of_its_oxygens_on_Si": 0.2, "share_of_its_oxygens_on_Hf": 0.48}}, "Si_O_Si_bridges": 46, "oxygens_on_one_Si": 5, "O_O_bonds": 0}, "structure_from_the_learned_potentials": {"cell_angstrom": [10.5, 10.5, 30.0], "elements": "O Si O O O Si Si Si Si O O Si O O O O Si O O O O O O Si O Si O O O O O Si O O O O Si O O Si O O Si O Si Si O O O Si Si Si Si O Si Si O Si O O O Si Si O O O O O O O O O O Hf O O O Hf Hf Hf O O O Hf O O O O Hf Hf Hf Hf O Hf Hf O O O O O Hf Hf O O O Hf Hf Hf O O O O O O O Hf O O O O O O O Hf O O Hf Hf Hf O O Hf O O O O Hf O O O O O O Hf O W W O O O O W O O O W O W O O O O O O O O W O Rb O Rb", "tags": "100111011111110000011000110101110111101010111000010100011101000001110001222211122121211111112122112221212221222211121112211212122111221122112212111111111111111111111111111", "positions_angstrom": [[4.804, 10.452, 11.67], [4.524, 10.298, 5.675], [1.972, 4.996, 6.221], [3.204, 0.01, 9.623], [1.473, 4.545, 10.105], [3.162, 3.039, 12.154], [3.104, 3.962, 6.791], [1.843, 7.489, 13.985], [5.746, 9.277, 11.027], [0.855, 8.264, 10.2], [10.195, 5.418, 11.987], [0.748, 8.854, 11.696], [2.712, 1.542, 11.783], [7.6, 2.864, 10.087], [4.598, 0.019, 7.313], [3.506, 0.895, 5.012], [0.924, 6.164, 6.686], [7.426, 4.479, 6.068], [9.435, 8.549, 8.385], [5.381, 5.723, 12.78], [7.301, 9.494, 11.349], [1.912, 10.171, 6.617], [0.801, 6.593, 8.255], [9.848, 1.529, 6.019], [0.664, 7.812, 12.918], [8.576, 5.719, 11.518], [3.828, 8.836, 5.451], [10.137, 2.966, 11.13], [4.62, 3.964, 6.124], [5.327, 2.784, 16.189], [3.617, 6.106, 10.629], [10.287, 7.446, 9.279], [3.237, 8.404, 7.97], [8.299, 1.332, 12.02], [1.814, 3.859, 12.538], [3.158, 7.069, 13.119], [3.248, 0.122, 11.268], [7.57, 10.186, 7.268], [4.135, 3.073, 13.46], [2.565, 8.672, 6.495], [9.954, 9.826, 11.792], [9.697, 3.078, 6.426], [8.501, 2.839, 11.457], [5.177, 7.931, 11.627], [4.292, 6.664, 12.027], [2.15, 1.126, 5.895], [9.974, 0.565, 7.332], [9.91, 5.659, 6.302], [6.497, 2.114, 6.655], [3.084, 4.764, 9.874], [7.138, 0.727, 6.085], [8.59, 10.46, 11.212], [8.919, 4.444, 6.774], [8.658, 4.427, 8.392], [4.135, 9.626, 8.598], [7.332, 4.281, 9.33], [5.464, 9.222, 9.418], [0.615, 4.24, 11.488], [6.092, 4.233, 8.27], [2.183, 9.603, 11.893], [2.488, 2.455, 6.791], [8.942, 10.105, 8.15], [6.124, 3.7, 6.727], [1.508, 7.546, 6.012], [8.492, 1.073, 5.24], [7.272, 5.444, 10.424], [8.834, 0.278, 9.623], [9.238, 6.764, 10.27], [3.309, 4.565, 8.256], [6.03, 0.002, 5.139], [0.724, 1.404, 5.162], [3.816, 3.586, 10.764], [3.574, 2.702, 23.17], [5.325, 3.819, 23.452], [0.078, 5.229, 22.97], [5.318, 5.19, 24.92], [1.666, 6.52, 20.928], [7.053, 0.237, 20.859], [6.978, 5.499, 20.832], [7.077, 1.236, 24.561], [7.075, 10.479, 22.979], [0.34, 9.806, 19.489], [1.824, 10.439, 24.933], [5.329, 2.816, 19.712], [7.072, 7.953, 23.162], [5.374, 9.341, 21.366], [2.034, 9.243, 21.344], [0.066, 2.242, 19.666], [1.891, 8.161, 19.632], [3.651, 0.192, 20.855], [10.196, 5.789, 20.79], [2.079, 2.771, 19.524], [3.563, 5.23, 22.97], [8.651, 2.891, 19.582], [8.828, 3.817, 23.454], [8.821, 5.192, 24.921], [1.953, 1.326, 21.032], [5.371, 4.058, 21.308], [8.83, 10.44, 24.931], [5.325, 10.44, 24.934], [5.322, 9.07, 23.461], [3.449, 5.472, 20.822], [3.572, 10.478, 22.977], [10.401, 7.488, 19.526], [0.077, 2.702, 23.172], [3.568, 6.481, 24.555], [1.825, 3.82, 23.458], [0.058, 0.576, 20.955], [0.076, 10.48, 22.973], [0.071, 7.954, 23.165], [5.328, 2.382, 24.981], [1.817, 7.633, 24.985], [8.726, 4.115, 21.301], [3.691, 4.128, 19.3], [5.353, 1.383, 21.194], [3.576, 1.233, 24.561], [3.753, 1.614, 19.267], [3.594, 6.94, 19.4], [8.578, 7.629, 17.835], [1.828, 2.382, 24.988], [5.323, 7.63, 24.983], [5.3, 6.612, 21.25], [8.691, 1.477, 21.117], [7.07, 6.483, 24.55], [9.388, 4.943, 19.056], [7.068, 5.228, 22.966], [5.291, 8.003, 19.788], [8.823, 9.07, 23.457], [0.077, 1.231, 24.561], [6.964, 4.142, 19.109], [8.53, 6.734, 21.136], [8.026, 5.756, 17.745], [7.079, 2.703, 23.167], [8.818, 7.632, 24.982], [6.576, 6.572, 18.98], [1.892, 3.999, 21.178], [1.821, 9.07, 23.458], [3.57, 7.953, 23.171], [7.063, 9.213, 19.416], [9.838, 5.49, 16.572], [1.822, 5.19, 24.932], [8.826, 2.383, 24.988], [8.895, 9.488, 21.083], [0.071, 6.484, 24.555], [1.842, 8.924, 17.574], [4.361, 3.802, 15.182], [1.065, 5.21, 16.496], [3.785, 9.385, 19.35], [0.366, 0.61, 15.641], [1.97, 8.843, 14.891], [0.43, 3.324, 15.395], [9.05, 8.882, 19.14], [1.464, 6.234, 14.944], [1.661, 6.251, 17.715], [2.84, 4.143, 15.973], [6.664, 6.365, 14.12], [9.003, 10.17, 17.98], [1.946, 10.131, 16.312], [6.983, 1.612, 19.258], [9.088, 2.478, 17.402], [1.605, 1.206, 17.609], [5.133, 5.384, 15.168], [7.953, 6.61, 12.801], [6.205, 7.957, 14.481], [8.145, 4.135, 12.314], [1.111, 3.648, 17.749], [0.211, 2.177, 16.719], [7.487, 5.824, 15.658], [1.043, 1.759, 9.214], [3.557, 0.187, 16.086], [6.426, 0.109, 16.769]]}, "structure_after_r2SCAN": {"cell_angstrom": [10.5, 10.5, 30.0], "elements": "O Si O O O Si Si Si Si O O Si O O O O Si O O O O O O Si O Si O O O O O Si O O O O Si O O Si O O Si O Si Si O O O Si Si Si Si O Si Si O Si O O O Si Si O O O O O O O O O O Hf O O O Hf Hf Hf O O O Hf O O O O Hf Hf Hf Hf O Hf Hf O O O O O Hf Hf O O O Hf Hf Hf O O O O O O O Hf O O O O O O O Hf O O Hf Hf Hf O O Hf O O O O Hf O O O O O O Hf O W W O O O O W O O O W O W O O O O O O O O W O Rb O Rb", "tags": "100111011111110000011000110101110111101010111000010100011101000001110001222211122121211111112122112221212221222211121112211212122111221122112212111111111111111111111111111", "positions_angstrom": [[4.811, 10.305, 11.696], [4.524, 10.298, 5.675], [1.972, 4.996, 6.221], [3.226, -0.014, 9.638], [1.49, 4.464, 10.083], [3.216, 2.945, 12.118], [3.104, 3.962, 6.791], [1.859, 7.253, 13.773], [5.782, 9.191, 10.996], [0.871, 8.345, 10.104], [10.211, 5.31, 11.938], [0.758, 8.797, 11.651], [2.732, 1.459, 11.76], [7.604, 2.831, 10.068], [4.598, 0.019, 7.313], [3.506, 0.895, 5.012], [0.924, 6.164, 6.686], [7.426, 4.479, 6.068], [9.435, 8.549, 8.385], [5.415, 5.537, 12.626], [7.326, 9.459, 11.307], [1.912, 10.171, 6.617], [0.801, 6.593, 8.255], [9.848, 1.529, 6.019], [0.682, 7.591, 12.693], [8.621, 5.683, 11.486], [3.828, 8.836, 5.451], [10.147, 2.88, 11.108], [4.62, 3.964, 6.124], [5.432, 2.582, 16.158], [3.69, 6.046, 10.503], [10.304, 7.459, 9.264], [3.237, 8.404, 7.97], [8.299, 1.289, 12.017], [1.867, 3.766, 12.49], [3.222, 6.966, 12.928], [3.268, 0.032, 11.29], [7.57, 10.186, 7.268], [4.266, 2.899, 13.351], [2.565, 8.672, 6.495], [9.965, 9.77, 11.8], [9.697, 3.078, 6.426], [8.51, 2.791, 11.444], [5.324, 7.787, 11.545], [4.377, 6.55, 11.905], [2.15, 1.126, 5.895], [9.974, 0.565, 7.332], [9.91, 5.659, 6.302], [6.497, 2.114, 6.655], [3.098, 4.693, 9.86], [7.138, 0.727, 6.085], [8.616, 10.42, 11.214], [8.919, 4.444, 6.774], [8.658, 4.427, 8.392], [4.135, 9.626, 8.598], [7.337, 4.254, 9.325], [5.47, 9.196, 9.391], [0.645, 4.139, 11.469], [6.092, 4.233, 8.27], [2.184, 9.534, 11.888], [2.488, 2.455, 6.791], [8.942, 10.105, 8.15], [6.124, 3.7, 6.727], [1.508, 7.546, 6.012], [8.492, 1.073, 5.24], [7.32, 5.43, 10.393], [8.862, 0.268, 9.626], [9.302, 6.752, 10.272], [3.309, 4.565, 8.256], [6.03, 0.002, 5.139], [0.724, 1.404, 5.162], [3.837, 3.506, 10.716], [3.674, 2.285, 22.724], [5.424, 3.401, 23.005], [0.178, 4.812, 22.523], [5.418, 4.772, 24.474], [1.776, 6.118, 20.492], [7.159, -0.16, 20.429], [7.06, 5.1, 20.43], [7.177, 0.818, 24.114], [7.175, 10.062, 22.532], [0.435, 9.403, 19.009], [1.923, 10.022, 24.486], [5.432, 2.412, 19.247], [7.172, 7.536, 22.715], [5.487, 8.952, 20.927], [2.108, 8.858, 20.89], [0.156, 1.763, 19.113], [1.982, 7.75, 19.201], [3.758, -0.201, 20.421], [10.293, 5.407, 20.394], [2.179, 2.37, 19.1], [3.663, 4.812, 22.523], [8.767, 2.479, 19.178], [8.928, 3.4, 23.008], [8.921, 4.775, 24.475], [2.043, 0.937, 20.582], [5.462, 3.655, 20.846], [8.93, 10.023, 24.484], [5.425, 10.023, 24.488], [5.422, 8.653, 23.015], [3.553, 5.068, 20.38], [3.672, 10.061, 22.531], [10.484, 7.103, 19.147], [0.177, 2.285, 22.725], [3.668, 6.063, 24.108], [1.925, 3.403, 23.011], [0.171, 0.139, 20.506], [0.176, 10.063, 22.527], [0.171, 7.537, 22.718], [5.428, 1.965, 24.534], [1.917, 7.216, 24.538], [8.84, 3.705, 20.866], [3.78, 3.733, 18.844], [5.462, 0.994, 20.739], [3.676, 0.816, 24.114], [3.854, 1.214, 18.832], [3.7, 6.536, 18.965], [8.681, 7.207, 17.422], [1.927, 1.965, 24.542], [5.423, 7.213, 24.536], [5.391, 6.222, 20.829], [8.817, 1.067, 20.686], [7.17, 6.066, 24.104], [9.52, 4.549, 18.651], [7.167, 4.811, 22.519], [5.394, 7.604, 19.366], [8.923, 8.653, 23.011], [0.177, 0.814, 24.115], [7.095, 3.757, 18.68], [8.604, 6.33, 20.715], [8.119, 5.32, 17.408], [7.179, 2.286, 22.721], [8.918, 7.215, 24.535], [6.668, 6.173, 18.564], [1.973, 3.599, 20.728], [1.921, 8.653, 23.012], [3.67, 7.536, 22.724], [7.174, 8.814, 18.983], [9.897, 5.186, 16.153], [1.921, 4.773, 24.485], [8.926, 1.966, 24.541], [9.006, 9.085, 20.627], [0.171, 6.067, 24.108], [2.092, 8.661, 17.21], [4.477, 3.568, 15.101], [1.114, 4.918, 16.193], [3.916, 8.994, 18.933], [0.438, 0.317, 15.318], [1.951, 8.612, 14.614], [0.502, 3.012, 15.011], [9.14, 8.488, 18.681], [1.562, 5.915, 14.617], [1.674, 6.014, 17.377], [2.897, 3.824, 15.765], [6.689, 6.151, 13.978], [9.096, 9.768, 17.506], [2.103, 9.913, 16.005], [7.101, 1.216, 18.825], [9.101, 2.184, 16.926], [1.786, 0.978, 17.172], [5.142, 5.197, 15.041], [7.983, 6.6, 12.705], [6.273, 7.699, 14.54], [8.144, 4.092, 12.286], [1.12, 3.369, 17.395], [0.26, 1.885, 16.341], [7.564, 5.35, 15.313], [1.084, 1.658, 9.239], [3.709, -0.092, 15.608], [6.578, -0.221, 16.35]]}, "run_times": ["melt and quench of 2 cells with the learned potential PET-MAD, 64 runs (171 atoms): 2,789 to 5,677 s each on 4 vCPUs (AMD EPYC, Intel Xeon).", "r²SCAN relaxation, 128 runs (171 atoms): 146 to 1,477 s each on 16 vCPUs (AMD EPYC, Intel Xeon).", "HSE06 single point, 4 runs (171 atoms): 483 to 1,180 s each on 16 vCPUs (AMD EPYC, Intel Xeon)."]}